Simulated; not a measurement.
{"compound": "Cr(C13H14)(CO)3", "formula": "C16H14CrO3", "g_per_mol": 306.3, "ligands_with_charges_guessed_from_their_bond_lengths": {"C13H14": "C=CCC1C(C)=Cc2ccccc21, bound by 6 C", "CO": "[C-]#[O+], bound by 1 C"}, "crystal": "The start is a measured structure (at 173 K, Christophe Werlé et al., 2013, doi:10.1021/ja312003q; COD 4119301). As it's used here, it's in P2_1/c and is made of molecules, with 4 C16H14CrO3 in a primitive cell.", "method": "Plane-wave PAW DFT in VASP 6.6.1, at 520 eV, without spin–orbit coupling. rev-vdW-DF2 relaxed the crystal, with its cell and in its starting symmetry unless a mode at Γ proved clearly unstable, and the free molecule. r²SCAN-D4, r²SCAN+rVV10 and, in all but the dearest crystals, PBE0-D4 are single points on those structures. The compound is taken to stay this crystal and to evaporate whole: melting, other crystal forms, the loss of a ligand and decomposition weren't calculated, so a value doesn't show that it can be sublimed. Each molecule is in a cube that keeps it over 9 Å from its images, with a dipole correction. The crystal's k-mesh is 2×2×2 for its energies, in a primitive cell of 10.2×12.0×12.5 Å, and repeats over at least 10.5 Å for its relaxation. PBE0's exact exchange is cut off at 7 Å in both phases. No larger or smaller molecule was tried in the vapour. Its vibrations weren't calculated, so it has no vapour pressure, and the crystal's stability is untested.", "known_errors": ["In a check against measurements, rev-vdW-DF2 met our marks for enthalpies and temperatures, but missed our mark for changes between like compounds. They're mostly halides, carbonyls, cyclopentadienyls and β-diketonates, with no amide or alkoxide. Some vibrations, single points and gases' shapes were redone after its first scores.", "On 69 measured crystals the enthalpy's mean error was 13% in rev-vdW-DF2, 13% in r²SCAN-D4, 19% in r²SCAN+rVV10 and 11% in PBE0-D4, with biases of +8%, +3%, +17% and +3%. Part of that is the measurements', as two of one compound differ by 13% on average, in the 39 that have several. In rev-vdW-DF2 the change between 92 like pairs was off by 14 kJ/mol (81% of its mean size), with the right sign in 40 of the 53 changes of 10 kJ/mol or more.", "On 29, the kelvins at which a measured pressure is reached were off by 8%, 12%, 8% and 12%, in that order of methods, and the pressures by a mean 1.0, 1.6, 1.0 and 1.7 powers of ten. For the 16 metal-organics, hypothetical packings included, log10 of the calculated pressure over the measured one averaged +1.2, +1.9, +0.1 and +2.4, and 9 M(acac)3's entropies of sublimation were 12 to 20% too high, which r²SCAN+rVV10's high enthalpies offset.", "Hypothetical packings were off by 24% in 25 enthalpies and 15% in 6 temperatures, in rev-vdW-DF2. The worst temperature, ZrBr4's, was off by -44%.", "A second DFT program, our DFT code, repeated 44 early crystals' static energies on the same structures. It differed by a mean 1.5% in r²SCAN+rVV10, but was always lower in rev-vdW-DF2: by 4 to 7% for compounds with carbon, and by up to 18% for halides.", "In small crystals, 680 eV (six tested) or finer grids (five) moved the static energies by 0.6% at most. Another 3 Å on the least vacuum and the mesh's least repeat (eleven) moved them by up to 0.3%, or 2% in SbI3. A larger cell for the vibrations moved six crystals' entropies by up to 1.6%, and their lowest optical modes by up to 7%, but in 39 whose first cell had forces of over 0.04 eV/Å it moved the entropy by up to 6%, and in 17 of those a low mode by 10 to 58%. ", "For a random 30 early molecules of over 35 atoms, a longer search of the gas's shapes, from another seed, gained at most 0.6 kJ/mol (0.3% of the static energy). "], "spin": {"net_unpaired_electrons": "0", "about": "No other spin of the crystal's own molecule was calculated."}, "sublimation": [{"change": "Cr(C13H14)(CO)3, crystal → Cr(C13H14)(CO)3, gas", "static_energy_kJ_per_mol": {"rev-vdW-DF2": 129.2, "r²SCAN-D4": 123.7, "r²SCAN+rVV10": 136.8, "PBE0-D4": 121.3, "range": "15.5 kJ/mol, 12% of their mean size"}, "enthalpy_at_298_K_kJ_per_mol_guessed_as_2RT_less": {"rev-vdW-DF2": 124.3, "r²SCAN-D4": 118.8, "r²SCAN+rVV10": 131.9, "PBE0-D4": 116.3, "range": "15.6 kJ/mol, 13% of their mean size"}}], "parts_of_the_first_static_energy_kJ_per_mol": {"parting_the_rigid_molecules_in_rev-vdW-DF2": 132.8, "their_relaxing_in_the_gas_in_rev-vdW-DF2": -3.6, "the_D4_term_of_r²SCAN-D4": 67.2, "the_D4_term_of_PBE0-D4": 110.6}, "in_rev-vdW-DF2": {"mean_bonds_Å": {"measured": {"Cr–C": 2.1}, "relaxed_crystal": {"Cr–C": 2.097}, "gas": {"Cr–C": 2.09}}, "crystal": {"density_g_per_cm3": 1.469, "short_contacts_between_molecules_Å": {"C···C": 3.21, "O···H": 2.37, "C···H": 2.69}, "space_group": "P2_1/c", "hall_symbol": "-P 2ybc", "cell_Å_and_degrees": [12.0, 10.17, 13.146, 90.0, 120.339, 90.0], "fractional_sites": "Cr 0.1590 0.1939 0.5224; O 0.2541 0.9376 0.6501; O 0.0011 0.0461 0.2965; O 0.3831 0.2001 0.4831; C 0.2153 0.0383 0.5998; C 0.0628 0.1039 0.3856; C 0.2938 0.1940 0.4974; C 0.2687 0.6452 0.8430; C 0.3299 0.6295 0.7826; C 0.3585 0.5190 0.5807; C 0.2386 0.5046 0.4856; C 0.4652 0.6022 0.5900; C 0.4183 0.5174 0.7982; C 0.3743 0.4371 0.6839; C 0.9838 0.2900 0.5029; C 0.0618 0.2505 0.6212; C 0.0338 0.3731 0.4479; C 0.1934 0.2917 0.6878; C 0.1622 0.4174 0.5148; C 0.2426 0.3744 0.6346; H 0.2796 0.5748 0.9104; H 0.2062 0.7302 0.8278; H 0.3166 0.7038 0.7168; H 0.2021 0.5498 0.3993; H 0.4388 0.6514 0.5065; H 0.5536 0.5436 0.6182; H 0.4917 0.6793 0.6579; H 0.5155 0.5558 0.8254; H 0.4291 0.4512 0.8690; H 0.4494 0.3614 0.7045; H 0.8851 0.2534 0.4515; H 0.0235 0.1836 0.6610; H 0.9727 0.4022 0.3558; H 0.2546 0.2574 0.7781"}, "gas": {"Cr(C13H14)(CO)3": {"search": "The learned potential OrbMol-v2 relaxed 40 shaken starts, with any groups turned, and no other isomer tried. DFT relaxed the shape that it has in the crystal's start, and the potential's lowest. They ended within 0.3 kJ/mol. One ring was then turned halfway to its next atom and it was relaxed again, which gained under 0.3 kJ/mol, if anything.", "ligand_atoms_at_bonding_distance": "Cr has 9 C", "dipole_D": 6.63, "structure_Å": "Cr -0.604 0.027 -1.157; O -3.239 1.301 -1.821; O -0.806 -1.557 -3.701; O -2.055 -2.131 0.331; C -2.212 0.799 -1.562; C -0.735 -0.940 -2.708; C -1.505 -1.296 -0.282; C 2.609 2.476 2.953; C 2.136 1.244 3.148; C 0.956 -1.377 2.097; C 1.551 -1.536 0.892; C 0.972 -2.324 3.245; C 0.682 0.900 3.267; C 0.189 -0.064 2.153; C 1.168 1.124 -1.876; C 0.346 2.007 -1.144; C 1.615 -0.100 -1.295; C -0.044 1.698 0.194; C 1.259 -0.393 0.034; C 0.404 0.499 0.766; H 3.679 2.673 2.869; H 1.940 3.338 2.875; H 2.840 0.405 3.212; H 2.145 -2.397 0.582; H 1.563 -3.221 3.018; H -0.054 -2.641 3.501; H 1.391 -1.856 4.152; H 0.485 0.416 4.241; H 0.073 1.819 3.240; H -0.883 -0.269 2.337; H 1.418 1.354 -2.911; H -0.030 2.913 -1.620; H 2.209 -0.800 -1.883; H -0.714 2.367 0.737"}}}, "run_times": ["r²SCAN single point on a molecule, to choose its spin, in VASP (34 atoms): 82 s on 16 vCPUs (Intel Xeon).", "rev-vdW-DF2 relaxation of a crystal and its cell in VASP (136 atoms): 4,193 s on 16 vCPUs (Intel Xeon).", "single points on a crystal, up to r²SCAN+rVV10, in VASP (136 atoms): 985 s on 16 vCPUs (Intel Xeon).", "single points on a crystal, up to PBE0, in VASP (136 atoms): 9,373 s on 32 vCPUs (AMD EPYC).", "rev-vdW-DF2 single point on a molecule in its crystal's shape, in VASP (34 atoms): 180 s on 16 vCPUs (AMD EPYC).", "a search of a molecule's shapes, with the learned potential OrbMol-v2 (34 atoms): 118 s on 8 vCPUs (Intel Xeon).", "rev-vdW-DF2 relaxation of a molecule in VASP, 3 runs (34 atoms): 2,102 to 2,926 s each on 16 vCPUs (AMD EPYC, Intel Xeon).", "single points on a molecule, up to r²SCAN+rVV10, in VASP (34 atoms): 542 s on 16 vCPUs (Intel Xeon).", "single points on a molecule, up to PBE0, in VASP (34 atoms): 390 s on 16 vCPUs (AMD EPYC)."]}